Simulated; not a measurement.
{"formula": "TeI", "space_group": "P-1", "property": "spin–orbit splittings at the band edges", "method": {"name": "r²SCAN with spin–orbit coupling", "program": "dft", "known_error": "In our tests on 11 semiconductors with no atom heavier than tellurium, r²SCAN's split-off energies were typically 5% under the measured ones (in Carrier and Wei, arXiv:cond-mat/0403409), while its gaps are usually too narrow, and its spin splittings have had only one test against measurement (Sakano et al., arXiv:1205.3005)."}, "notes": ["The bands, and so the gap, were made self-consistent with spin–orbit coupling, with no atom moved.", "The crystal has an inversion, which with time reversal keeps every level twofold, so no band's spins are split.", "Coordinates of k are in the reciprocal axes of the conventional cell.", "The remaining notes are on the crystal's structure and ground state.", "A real form can lie above another if it is made at high pressure or temperature. DFT can also misrank two forms, as r²SCAN puts rutile above anatase, and hcp Co above bcc."], "caution": "The crystal's structure or ground state is in some doubt; see the notes after the results.", "structure": {"cell": {"a": 8.083, "b": 8.213, "c": 9.993, "alpha": 89.74, "beta": 103.31, "gamma": 104.44}, "sites": [["Te", "2i", 0.003, 0.4851, 0.1989], ["Te", "2i", 0.0053, 0.0093, 0.1954], ["Te", "2i", 0.2641, 0.8126, 0.8122], ["Te", "2i", 0.2715, 0.3175, 0.2886], ["I", "2i", 0.2891, 0.8185, 0.5405], ["I", "2i", 0.2896, 0.3198, 0.5682], ["I", "2i", 0.2971, 0.3121, 0.9309], ["I", "2i", 0.3017, 0.8386, 0.1742]], "relaxed_in": "r²SCAN+rVV10", "starting_structure": "a measured one from the Crystallography Open Database"}, "values": {"r²SCAN_gap_without_the_coupling_eV": 0.96, "r²SCAN_gap_with_the_coupling_eV": 0.95, "valence_top_at": "zone-boundary point k = (0, 0, 0.5)", "conduction_bottom_at": "zone-boundary point k = (0.5, 0, −0.5)", "valence_spin_splitting_meV": 0, "valence_spin_splitting_coefficient_α_eV_Å": 0, "conduction_spin_splitting_meV": 0, "conduction_spin_splitting_coefficient_α_eV_Å": 0}, "measured": ["Measured: band gap 1.3 eV (α, single crystal, electrical conductivity vs temperature).", "Measured: optical gap 1.0 eV (α, powder, diffuse reflectance)."], "ground_state": {"method": "r²SCAN+rVV10", "program": "dft", "energy_above_hull_meV_per_atom": 8, "magnetic_order": "none"}, "notes_on_the_results": {"notes": ["Without the coupling, neither edge is a threefold level that lies clear of the other bands, so no split-off energy is given.", "The remaining notes are on the crystal's structure and ground state.", "Another structure of this formula, a measured one (COD 1527659) in space group C2/m, lies 8 meV per atom below the crystal.", "At its size, the gap in r²SCAN+rVV10 is typically 20 to 40% too narrow, by our tests, and can be under half the real one."]}, "run_times": {"this_property": ["r²SCAN single point (16 atoms, 18 k-points): 11 s on 4 vCPUs (AMD EPYC).", "r²SCAN single point (16 atoms, 75 k-points): 20 s on 16 vCPUs (AMD EPYC).", "r²SCAN single point with band energies, 2 runs (16 atoms, 18 k-points): 15 s (bands at 30 k-points) and 29 s (bands at 97 k-points) on 16 vCPUs (AMD EPYC).", "r²SCAN+SOC single point with band energies (16 atoms, 18 k-points, with a search for the band edges over many further k-points): 28 s on 16 vCPUs (AMD EPYC).", "Together these used 25 vCPU-minutes."]}}